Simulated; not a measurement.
{"formula": "Fe7Sb10O18Cl8", "space_group": "P-1", "property": "electric field gradients and quadrupole couplings", "method": {"name": "r²SCAN+U+rVV10 (U = 2.5 eV on Fe)", "program": "dft", "known_error": "In our tests on 74 crystals, none a known magnet or with a U, 83 quadrupole couplings lay typically 10% from the measured ones, but small ones can be far off, and in four salts with nearly degenerate d orbitals Fe's Mössbauer splittings were mostly 1.6 to 3 times too large."}, "notes": ["The gradients are for atoms at rest. Vzz is the tensor's principal value of largest size. A coupling is the size of eQVzz/h, for the isotope's tabulated quadrupole moment Q (Stone, IAEA, INDC(NDS)-0833, 2021). A site's number counts its element's sites in the structure's order.", "Spin–orbit coupling is left out, which can move the gradients at and beside Sb. In our tests it moved some heavy elements' by next to nothing, and Bi's in Bi₂Se₃ by over half.", "The gradients are those of the magnetic state, whose order, uneven filling of the orbitals or slight distortion can give a site a gradient or an asymmetry that the structure's symmetry forbids. Where it makes a site's atoms differ, the largest is given. An NQR line leaves out the hyperfine field of that order, which would split it.", "The remaining notes are on the crystal's structure and ground state.", "In our tests on oxides, the gap in r²SCAN with a U missed measured ones by 0.5 eV on average, and was about as often too wide as too narrow.", "r²SCAN+U+rVV10 can choose the wrong magnetic order, or give one to a crystal that really has none."], "caution": "Some of these results are doubtful; see the notes after them.", "values": {"sites": {"Fe1": {"Vzz_1e21_V_per_m2": -4.2, "asymmetry": 0.73}, "Fe2": {"Vzz_1e21_V_per_m2": 12.5, "asymmetry": 0.53}, "Fe3": {"Vzz_1e21_V_per_m2": 12.4, "asymmetry": 0.21}, "Fe4": {"Vzz_1e21_V_per_m2": 14.9, "asymmetry": 0.21}, "Sb1": {"Vzz_1e21_V_per_m2": -39.7, "asymmetry": 0.48, "isotope": "121Sb", "quadrupole_coupling_size_MHz": 521, "highest_NQR_line_MHz": 150}, "Sb2": {"Vzz_1e21_V_per_m2": -39.6, "asymmetry": 0.35, "isotope": "121Sb", "quadrupole_coupling_size_MHz": 519, "highest_NQR_line_MHz": 152}, "Sb3": {"Vzz_1e21_V_per_m2": -38.5, "asymmetry": 0.51, "isotope": "121Sb", "quadrupole_coupling_size_MHz": 506, "highest_NQR_line_MHz": 145}, "Sb4": {"Vzz_1e21_V_per_m2": -35.6, "asymmetry": 0.39, "isotope": "121Sb", "quadrupole_coupling_size_MHz": 468, "highest_NQR_line_MHz": 136}, "Sb5": {"Vzz_1e21_V_per_m2": -35.3, "asymmetry": 0.23, "isotope": "121Sb", "quadrupole_coupling_size_MHz": 463, "highest_NQR_line_MHz": 137}, "O1": {"Vzz_1e21_V_per_m2": 6.47, "asymmetry": 0.87, "isotope": "17O", "quadrupole_coupling_size_MHz": 4.0, "highest_NQR_line_MHz": 1.08}, "O2": {"Vzz_1e21_V_per_m2": -6.67, "asymmetry": 0.86, "isotope": "17O", "quadrupole_coupling_size_MHz": 4.13, "highest_NQR_line_MHz": 1.12}, "O3": {"Vzz_1e21_V_per_m2": -7.18, "asymmetry": 0.74, "isotope": "17O", "quadrupole_coupling_size_MHz": 4.44, "highest_NQR_line_MHz": 1.23}, "O4": {"Vzz_1e21_V_per_m2": 7.29, "asymmetry": 0.96, "isotope": "17O", "quadrupole_coupling_size_MHz": 4.51, "highest_NQR_line_MHz": 1.2}, "O5": {"Vzz_1e21_V_per_m2": 5.95, "asymmetry": 0.46, "isotope": "17O", "quadrupole_coupling_size_MHz": 3.68, "highest_NQR_line_MHz": 1.06}, "O6": {"Vzz_1e21_V_per_m2": 9.96, "asymmetry": 0.53, "isotope": "17O", "quadrupole_coupling_size_MHz": 6.17, "highest_NQR_line_MHz": 1.76}, "O7": {"Vzz_1e21_V_per_m2": 5.83, "asymmetry": 0.25, "isotope": "17O", "quadrupole_coupling_size_MHz": 3.61, "highest_NQR_line_MHz": 1.07}, "O8": {"Vzz_1e21_V_per_m2": -7.63, "asymmetry": 0.8, "isotope": "17O", "quadrupole_coupling_size_MHz": 4.72, "highest_NQR_line_MHz": 1.29}, "O9": {"Vzz_1e21_V_per_m2": -8.48, "asymmetry": 0.58, "isotope": "17O", "quadrupole_coupling_size_MHz": 5.25, "highest_NQR_line_MHz": 1.49}, "Cl1": {"Vzz_1e21_V_per_m2": -1.76, "asymmetry": 0.93, "Vzz_axis": "at 66° to its shortest bond (to Fe)", "isotope": "35Cl", "quadrupole_coupling_size_MHz": 3.48, "highest_NQR_line_MHz": 1.98}, "Cl2": {"Vzz_1e21_V_per_m2": -3.57, "asymmetry": 0.43, "Vzz_axis": "at 68° to its shortest bond (to Fe)", "isotope": "35Cl", "quadrupole_coupling_size_MHz": 7.05, "highest_NQR_line_MHz": 3.63}, "Cl3": {"Vzz_1e21_V_per_m2": 4.34, "asymmetry": 0.74, "Vzz_axis": "at 47° to its shortest bond (to Fe)", "isotope": "35Cl", "quadrupole_coupling_size_MHz": 8.58, "highest_NQR_line_MHz": 4.67}, "Cl4": {"Vzz_1e21_V_per_m2": -2.06, "asymmetry": 0.95, "Vzz_axis": "at 73° to its shortest bond (to Fe)", "isotope": "35Cl", "quadrupole_coupling_size_MHz": 4.06, "highest_NQR_line_MHz": 2.32}}}, "structure": {"cell": {"a": 9.662, "b": 9.853, "c": 9.884, "alpha": 72.37, "beta": 63.73, "gamma": 65.47}, "sites": [["Fe", "1a", 0, 0, 0], ["Fe", "2i", 0.0179, 0.863, 0.6426], ["Fe", "2i", 0.3384, 0.5871, 0.4691], ["Fe", "2i", 0.3538, 0.7064, 0.7326], ["Sb", "2i", 0.0194, 0.7627, 0.3276], ["Sb", "2i", 0.2974, 0.3442, 0.7962], ["Sb", "2i", 0.3254, 0.481, 0.0921], ["Sb", "2i", 0.3317, 0.9756, 0.4237], ["Sb", "2i", 0.3415, 0.8722, 0.1268], ["O", "2i", 0.0659, 0.0787, 0.5465], ["O", "2i", 0.104, 0.9039, 0.1449], ["O", "2i", 0.2242, 0.0274, 0.2694], ["O", "2i", 0.262, 0.705, 0.2945], ["O", "2i", 0.2658, 0.7972, 0.5564], ["O", "2i", 0.3585, 0.3473, 0.9634], ["O", "2i", 0.4003, 0.4957, 0.6584], ["O", "2i", 0.4398, 0.6146, 0.9128], ["O", "2i", 0.4911, 0.8226, 0.2574], ["Cl", "2i", 0.0294, 0.6093, 0.6354], ["Cl", "2i", 0.0702, 0.7244, 0.9244], ["Cl", "2i", 0.2747, 0.9841, 0.777], ["Cl", "2i", 0.359, 0.3237, 0.4417]], "relaxed_in": "r²SCAN+U+rVV10 (U = 2.5 eV on Fe)", "starting_structure": "a measured one from the Crystallography Open Database"}, "ground_state": {"method": "r²SCAN+U+rVV10", "program": "dft", "energy_above_hull_meV_per_atom": 0, "magnetic_order": "ferrimagnetic", "kind_of_order_is_decided_in_this_method": false}, "notes_on_the_results": {"notes": ["By Löwdin's projections, Cl2's p orbital along the axis of Vzz holds 1.91 electrons, and the two across it 1.87 each on average; Cl3's p orbital along the axis of Vzz holds 1.85 electrons, and the two across it 1.89 each on average; Cl4's p orbital along the axis of Vzz holds 1.90 electrons, and the two across it 1.86 each on average. These counts move charge from anions to cations, so they compare only between sites with like neighbours, and to about 0.03 electron. In our tests an imbalance of under 0.2 electron followed the gradient poorly.", "Where the asymmetry is near 1, Vzz's sign and axis say little.", "The remaining notes are on the crystal's structure and ground state.", "The magnetic order is undecided, since the lowest states are too close to rank with confidence.", "The gap depends on the order: in r²SCAN+U+rVV10 and on the same k-points, another state, with opposed spins and no net moment, has a gap that is 0.09 eV wider.", "The electrons with a U may settle in several states, and this is the lowest that a search found in this cell."]}, "run_times": {"this_property": ["r²SCAN+U+rVV10 single point with electric field gradients (43 atoms, 4×4×4 k-mesh, spin-polarised): 4.6 min on 16 vCPUs (AMD EPYC).", "r²SCAN+U+rVV10 single point (43 atoms, 4×4×4 k-mesh, spin-polarised): 7.1 min on 16 vCPUs (AMD EPYC).", "Together these used 3.1 vCPU-hours."]}}